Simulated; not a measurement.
{"formula": "Ta2NbGe6", "space_group": "C222", "property": "plasma frequency and Fermi velocity", "method": {"name": "r²SCAN", "program": "The DFT code and BoltzTraP2 26.3.1", "known_error": "In our tests on 28 metals, its plasma frequencies missed the measured ones by 13% in the median and were mostly too high, most of all in the magnets Fe and FeSn, at 1.7 and 2.6 times the measured."}, "notes": ["BoltzTraP2 interpolated the bands from 246 irreducible k-points. The sums over the Fermi surface are at 300 K, without spin–orbit coupling. The plasma frequency is Drude's, unscreened. All electrons are taken to have one mean free path λ, which isn't calculated. Correlations that make electrons heavier are left out."], "structure": {"cell": {"a": 4.973, "b": 8.608, "c": 6.757}, "sites": [["Ta", "4k", 0.25, 0.25, 0.6655], ["Nb", "2a", 0, 0, 0], ["Ge", "4g", 0, 0.3361, 0], ["Ge", "8l", 0.2454, 0.4187, 0.3331]], "relaxed_in": "r²SCAN", "starting_structure": "a calculated one from the Alexandria database"}, "values": {"plasma_frequency_eV": 3.68, "rms_fermi_velocity_1e5_m_per_s": 4.36, "resistivity_times_mean_free_path_1e-16_ohm_m2": 17.6, "lowest_plasma_frequency_eV": 3.57, "highest_plasma_frequency_eV": 3.82, "resistivity_times_mean_free_path_along_best_axis_1e-16_ohm_m2": 16.4, "resistivity_times_mean_free_path_along_worst_axis_1e-16_ohm_m2": 19.2}, "ground_state": {"method": "r²SCAN", "program": "dft", "energy_above_hull_meV_per_atom": 17, "magnetic_order": "none"}, "notes_on_the_results": {"notes": ["The plasma frequency is 3.82 eV along c, 3.64 along a and 3.57 along b, with a root mean square of 3.68. On their own k-mesh, these sums have 0.44 states per eV and atom at the Fermi level.", "The resistivity times λ is 16.4 × 10⁻¹⁶ Ω m² along a, 17.5 along b and 19.2 along c, with a harmonic mean of 17.6."]}, "run_times": {"this_property": ["r²SCAN single point with band energies (9 atoms, 320 k-points, bands at 90 k-points): 23 s on 4 vCPUs (AMD EPYC).", "r²SCAN single point with band energies, 2 runs (9 atoms, 320 k-points): 16 s (bands at 246 k-points) and 20 s (bands at 320 k-points) on 16 vCPUs (AMD EPYC).", "BoltzTraP2, band interpolation and Boltzmann transport, 2 runs (9 atoms, 4 bands): 5 s (90 irreducible k-points) and 5 s (246 irreducible k-points) on 4 vCPUs (AMD EPYC).", "Together these used 12 vCPU-minutes."]}}